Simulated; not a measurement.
{"formula": "Ti5In2Si2", "space_group": "Cmce", "property": "electric field gradients and quadrupole couplings", "method": {"name": "r²SCAN", "program": "dft", "known_error": "In our tests on 74 crystals, 83 quadrupole couplings of various elements lay typically 10% from the measured ones, and within 25% four times in five, though small ones can be far off."}, "notes": ["The gradients are for atoms at rest. Vzz is the tensor's principal value of largest size. A coupling is the size of eQVzz/h, for the isotope's tabulated quadrupole moment Q (Stone, IAEA, INDC(NDS)-0833, 2021). A site's number counts its element's sites in the structure's order.", "Spin–orbit coupling is left out, which can move the gradients at and beside In. In our tests it moved some heavy elements' by next to nothing, and Bi's in Bi₂Se₃ by over half."], "caution": "Some of these results are doubtful; see the notes after them.", "values": {"sites": {"Ti1": {"Vzz_1e21_V_per_m2": 2.44, "asymmetry": 0.36, "isotope": "49Ti", "quadrupole_coupling_size_MHz": 14.6, "highest_NQR_line_MHz": 3.08}, "Ti2": {"Vzz_1e21_V_per_m2": 2.97, "asymmetry": 0.48, "isotope": "49Ti", "quadrupole_coupling_size_MHz": 17.7, "highest_NQR_line_MHz": 3.71}, "In": {"Vzz_1e21_V_per_m2": 13.6, "asymmetry": 0.28, "Vzz_axis": "at 89° to its shortest bond (to Ti)", "isotope": "115In", "quadrupole_coupling_size_MHz": 254, "highest_NQR_line_MHz": 42.1}, "Si": {"Vzz_1e21_V_per_m2": 1.16, "asymmetry": 0.4}}}, "structure": {"cell": {"a": 13.874, "b": 6.772, "c": 6.698}, "sites": [["Ti", "4a", 0, 0, 0], ["Ti", "16g", 0.1158, 0.1779, 0.323], ["In", "8d", 0.2215, 0, 0], ["Si", "8f", 0, 0.1245, 0.6253]], "relaxed_in": "r²SCAN", "starting_structure": "a calculated one from the Alexandria database"}, "ground_state": {"method": "r²SCAN", "program": "dft", "energy_above_hull_meV_per_atom": 96, "magnetic_order": "none"}, "notes_on_the_results": {"notes": ["By Löwdin's projections, In's p orbital along the axis of Vzz holds 0.74 electrons, and the two across it 0.91 each on average. These counts move charge from anions to cations, so they compare only between sites with like neighbours, and to about 0.03 electron. In our tests an imbalance of under 0.2 electron followed the gradient poorly.", "At Ti1, Ti2 and Si, a coarser mesh of k-points may change the gradient by up to a quarter, or by 0.04 × 10²¹ V/m² where it is small."]}, "run_times": {"this_property": ["r²SCAN single point with electric field gradients, 2 runs (18 atoms): 19 s (288 k-points) and 31 s (640 k-points) on 16 vCPUs (Intel Xeon).", "r²SCAN single point (18 atoms, 288 k-points): 26 s on 16 vCPUs (Intel Xeon).", "Together these used 20 vCPU-minutes."]}}